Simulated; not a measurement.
{"film": "amorphous In–Zn oxide (In:Zn = 1:5)", "defect": "one added H", "method": "Plane-wave PAW DFT in VASP 6.6.1, with the potentials In_d, Ga_d_GW, Zn, O and H, at 450 eV, in a periodic amorphous cell of about 72 metal atoms, made self-consistent at the one k-point (¼, ¼, ¼). Each run begins with a rough one in PBEsol, which in a charged cell gives a BRMIX warning, as it starts from neutral atoms. Every run is a single point at a structure that r²SCAN relaxed in our DFT code, in a cell that a learned potential had quenched. A defect's structure is a minimum from a search about one site. It needn't be the lowest there, nor its charge the stable one. The cell has one defect for about 100 O, and a uniform background cancels any charge. Its O are matched to the perfect film's by the least movement, which also names any vacant site, and a distance from the defect is from the nearest of that site and its H. The O K edge is the absorption of X-rays by one O's 1s electron, in the dipole approximation, as the mean of three polarisations. The cell is made self-consistent, without spin, with a whole 1s electron or half of one taken from that O and from the cell, in the meta-GGA r²SCAN or LAK. With that density held, the empty levels are found at four special k-points. A line's energy is its level, plus the cost in total energy of the whole hole in the same functional, plus one constant for each method, which puts crystalline ZnO's highest peak at 537.6 eV, the median of seven published spectra, which span 1.1 eV. Lines are Gaussians, 1 eV wide at half height, and there are no vibrations or excitations of a second electron. Everything is for 528 to 548 eV. The edge is where the cross-section first reaches 0.25 Mb, the mean energy is weighted by it, and a peak is a maximum that stands out by 3% of the highest. An initial-state shift is the depth of r²SCAN's 1s level with no hole, less the mean in the perfect cell. For that, the levels of the half of the atoms that lie furthest from the defect are aligned with the perfect cell's. The O is the hydroxyl's, or at a vacancy the one within 4 Å whose level the vacancy changes most, up or down. It's compared with the O at the same site of the perfect film. A film's spectrum would be the mean over all its O. The initial-state shifts aren't corrected for the charged defect's periodic images or background. In, Ga and Zn count as bonded to O within 2.65, 2.35 and 2.5 Å, and to H within 2.45, 2.2 and 2.25, and H to O within 1.3.", "film's_making": "The film is modelled by 6 cubic, periodic and stoichiometric cells of 150 atoms, with no surface and no hydrogen of their own. A learned potential cooled each from a melt, at 30 K/ps from 1,900 to 700 K, at no pressure. Most compositions were cooled more slowly, but those like this one then tend to crystallise. 2 more of this film's cells were dropped for beginning to crystallise. r²SCAN relaxed the cells to zero pressure, though a cube keeps a shear stress of about 1 GPa, and aged them: it put a vacancy (neutral, and +2) or a proton at each O, or a hydride beside each metal atom, relaxed, undid that and relaxed again, and kept any form that was over 0.04 eV lower with no O–O or metal–metal bond. A wider search can still find lower ones. A sputtered or ALD film isn't made so, and its structure may differ.", "known_errors": "At three sites in r²SCAN with a whole hole, a 3×3×3 mesh in place of the four k-points changed the cross-section by 1% on average, and moved the edge and peaks by at most 0.1 eV, though a faint peak can come or go. No larger cell was tried, and no second code has repeated a spectrum.", "lab_check": "Six measured peaks of crystalline β-Ga₂O₃, In₂O₃ and Mg(OH)₂ were compared with our nearest ones. On the scale that we had fixed beforehand, from the highest peaks of ZnO and MgO, r²SCAN's with a whole hole were 1.0 eV off on average, or 30% of the peaks' spacing, which misses our bar of 15%. That matched different peaks of MgO, so after seeing the spectra we set the scale here on ZnO alone. On it the miss is 0.5 eV (15%) with a whole hole in either functional, which is no fresh test. Half a hole does as well on the oxides, but gives no separate first peak in the hydroxide. The heights weren't checked, and we found no measured spectrum of a film like these or of a defect.", "series": "O K edges: added H atoms in amorphous In–Zn oxide (In:Zn = 1:5)", "cell": {"name": "cell 2, site 143", "atoms_with_no_defect": "In12 Zn60 O78", "side_Å": 12.24, "film's_density_g/cm³": 5.92}, "charge": "+1", "hydrogen_is": "a hydroxyl", "atoms_within_4_Å_of_the_defect_or_described_below,_by_their_numbers_in_this_cell,_xyz_in_Å": "H 150: 0.00 0.00 0.00; O 93: 0.12 -0.36 -0.89; Zn 12: 2.07 -0.71 -1.19; Zn 16: -0.78 -2.12 -1.08; Zn 64: -0.73 1.04 -2.24; O 82: 1.08 1.80 1.62; Zn 68: 0.81 0.16 2.57; Zn 37: -2.82 -0.08 0.16; O 148: -2.21 -1.98 0.28; Zn 23: -0.74 2.61 1.25; O 78: -2.29 1.44 1.34; O 143: -1.00 -0.59 2.83; O 131: -2.59 0.75 -1.64; O 72: 2.74 1.11 -1.20; Zn 27: 2.67 2.02 0.54; Zn 14: -1.54 -2.30 2.05; O 124: 2.63 -2.23 0.05; O 149: 2.68 -0.49 2.13; Zn 50: 1.88 -2.30 1.90; O 138: 0.35 2.59 -2.51; O 116: 0.21 -3.19 2.22; O 119: 0.15 -3.82 -0.83; O 99: -0.68 -0.01 -3.87", "about_this_form": ["The film doesn't go back once this defect is undone, so its changes include a lasting rearrangement."], "O": "atom 93", "is": "a hydroxyl's O", "neighbours_(and_how_many_O_each_metal_has)": "Zn at 1.98 Å (4 O), Zn at 2.00 Å (4 O), Zn at 2.13 Å (4 O); H at 0.968 Å", "from_the_defect_Å": 0.97, "in_the_perfect_film": "Zn at 1.95 Å (4 O), Zn at 1.96 Å (4 O), Zn at 2.06 Å (4 O), Zn at 2.10 Å (4 O)", "moved_from_there_Å": 0.39, "initial-state_shift_in_r²SCAN_eV": 1.57, "of_which_the_change_from_the_perfect_film_eV": 1.19, "absorption_in_the_perfect_film": {"cross-section_in_Mb_at_every_0.5_eV_from_528_eV": {"r²SCAN, whole hole": "0.00 0.00 0.00 0.00 0.00 0.01 0.03 0.10 0.22 0.42 0.69 0.96 1.08 1.17 1.07 0.86 0.84 0.97 1.02 0.92 0.81 0.64 0.44 0.33 0.30 0.30 0.32 0.35 0.35 0.35 0.38 0.42 0.42 0.38 0.34 0.34 0.37 0.41 0.40 0.37 0.39", "r²SCAN, half a hole": "0.00 0.00 0.00 0.00 0.01 0.03 0.08 0.15 0.26 0.41 0.65 0.88 1.05 1.16 1.04 0.94 1.05 1.23 1.28 1.27 1.16 0.84 0.56 0.43 0.41 0.42 0.44 0.42 0.40 0.42 0.48 0.52 0.48 0.41 0.38 0.40 0.45 0.46 0.43 0.43 0.45", "LAK, whole hole": "0.00 0.00 0.00 0.00 0.00 0.01 0.04 0.11 0.24 0.45 0.73 0.98 1.07 1.13 1.00 0.82 0.82 0.95 0.99 0.87 0.77 0.61 0.42 0.32 0.28 0.28 0.31 0.33 0.34 0.34 0.37 0.40 0.40 0.36 0.33 0.33 0.36 0.40 0.40 0.37 0.38"}, "peaks_in_eV_(and_Mb)": {"r²SCAN, whole hole": "534.6 (1.17), 536.9 (1.03), 543.8 (0.43), 546.7 (0.42)", "r²SCAN, half a hole": "534.5 (1.16), 536.9 (1.28), 543.4 (0.52)", "LAK, whole hole": "534.5 (1.13), 536.8 (1.00), 543.8 (0.41), 546.7 (0.41)"}, "edge_eV": {"r²SCAN, whole hole": 532.1, "r²SCAN, half a hole": 531.97, "LAK, whole hole": 532.03}, "mean_energy_eV": {"r²SCAN, whole hole": 538.37, "r²SCAN, half a hole": 538.54, "LAK, whole hole": 538.31}}, "absorption_with_the_defect": {"cross-section_in_Mb_at_every_0.5_eV_from_528_eV": {"r²SCAN, whole hole": "0.00 0.00 0.00 0.00 0.00 0.00 0.00 0.00 0.01 0.05 0.18 0.34 0.50 0.64 0.80 1.01 1.22 1.33 1.19 0.98 0.92 0.98 0.98 0.87 0.72 0.54 0.44 0.43 0.48 0.53 0.52 0.49 0.48 0.47 0.44 0.43 0.44 0.44 0.42 0.42 0.41", "r²SCAN, half a hole": "0.00 0.00 0.00 0.00 0.00 0.00 0.00 0.00 0.01 0.03 0.09 0.17 0.30 0.44 0.55 0.69 0.93 1.16 1.15 1.08 1.12 1.24 1.27 1.21 0.99 0.74 0.60 0.57 0.61 0.64 0.64 0.65 0.63 0.58 0.56 0.57 0.56 0.52 0.50 0.51 0.47", "LAK, whole hole": "0.00 0.00 0.00 0.00 0.00 0.00 0.00 0.00 0.01 0.07 0.26 0.41 0.52 0.64 0.80 1.01 1.19 1.28 1.17 0.96 0.87 0.92 0.94 0.85 0.72 0.56 0.44 0.42 0.45 0.50 0.51 0.47 0.45 0.45 0.43 0.41 0.41 0.42 0.41 0.41 0.41"}, "peaks_in_eV_(and_Mb)": {"r²SCAN, whole hole": "536.5 (1.33), 538.7 (1.00), 542.6 (0.54)", "r²SCAN, half a hole": "536.7 (1.18), 538.9 (1.27), 543.5 (0.65)", "LAK, whole hole": "536.5 (1.28), 538.8 (0.95), 542.8 (0.51)"}, "edge_eV": {"r²SCAN, whole hole": 533.21, "r²SCAN, half a hole": 533.82, "LAK, whole hole": 532.99}, "mean_energy_eV": {"r²SCAN, whole hole": 539.48, "r²SCAN, half a hole": 540.19, "LAK, whole hole": 539.38}}, "change_from_the_perfect_film_eV": {"edge": {"r²SCAN, whole hole": 1.11, "r²SCAN, half a hole": 1.84, "LAK, whole hole": 0.95}, "mean energy": {"r²SCAN, whole hole": 1.11, "r²SCAN, half a hole": 1.65, "LAK, whole hole": 1.07}}, "run_times": ["r²SCAN ground state, with core levels and field gradients, in VASP, 2 runs (150 to 151 atoms): 461 to 463 s each on 16 vCPUs (AMD EPYC, Intel Xeon).", "r²SCAN single point with a core hole, and its absorption at that density, in VASP, 2 runs (150 to 151 atoms): 1,330 to 2,164 s each on 16 vCPUs (AMD EPYC).", "r²SCAN single point with half a core hole, and its absorption at that density, in VASP, 2 runs (150 to 151 atoms): 1,116 to 1,416 s each on 16 vCPUs (Intel Xeon).", "LAK single point with a core hole, and its absorption at that density, in VASP, 2 runs (150 to 151 atoms): 1,205 to 1,458 s each on 16 vCPUs (Intel Xeon).", "LAK ground state, with core levels and field gradients, in VASP, 2 runs (150 to 151 atoms): 387 to 418 s each on 16 vCPUs (AMD EPYC, Intel Xeon)."]}